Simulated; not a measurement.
{"formula": "Ba3(BO3)As", "space_group": "P6_3/mmc", "property": "point defect", "of": {"defect": "As on B's site"}, "method": {"name": "r²SCAN supercell at one k-point, searched from several starting structures in PBEsol, corrected for its size, and set against HSE06's band edges", "program": "VASP 6.6.1, with our DFT code for the band edges and the permittivity, and pydefect 0.10.1 for the correction", "known_error": "This sort of defect wasn't checked systematically, but donors' levels deeper than 0.1 eV were 0.4 eV from measured ones on average, and anion vacancies' 0.6 eV; formation energies were 0.5 eV off for Schottky and Frenkel pairs, nearly all in halides, and a like calculation of neutral oxygen vacancies was 0.8 eV off."}, "notes": ["Charges from +2 to −4 were calculated, in a supercell of 48 atoms whose images lie 9.6 Å apart. There, at one mean-value k-point, away from Γ, VASP relaxed 21 defect structures with PBEsol, and then, with r²SCAN, the best at each charge that the defect held. A relaxation stops, often at its first step in the second functional, once it is predicted to gain under 4 meV more in the first or 8 meV in the second, and that gain is counted. One that runs out of steps may have up to 50 meV left. The size correction (after Kumagai and Oba) uses a static permittivity of 13.6 to 15.2 by axis.", "Only the nearest neighbours are listed, so longer bonds may be left out.", "The remaining notes are on the crystal's structure and ground state.", "The gap in r²SCAN is typically 20 to 30% too narrow, by our tests."], "caution": "Some of these results are doubtful; see the notes after them.", "values": {"stable_charges": null, "transition_levels": null, "formation_energy_with_fermi_level_at_valence_band_top_eV": null, "formation_energy_with_fermi_level_in_mid_gap_eV": null}, "structure": {"cell": {"a": 5.534, "c": 13.914}, "sites": [["Ba", "2b", 0, 0, 0.25], ["Ba", "4f", "1/3", "2/3", 0.6021], ["B", "2c", "1/3", "2/3", 0.25], ["As", "2a", 0, 0, 0], ["O", "6h", 0.4782, 0.9564, 0.25]], "relaxed_in": "r²SCAN", "starting_structure": "a measured one from the Crystallography Open Database"}, "ground_state": {"method": "r²SCAN", "program": "our DFT code", "energy_above_hull_meV_per_atom": 0, "magnetic_order": "none"}, "notes_on_the_results": {"notes": ["The band edges are HSE06's, by our DFT code, 2.3 eV apart. Aligned by the mean electrostatic potential, HSE06's valence-band top lies 0.30 eV below r²SCAN's, and its conduction-band bottom 0.20 eV above r²SCAN's, whose gap is 1.80 eV with the supercell's settings. Unless it is said below, a deep level stays put while those edges move, so its depth changes by that edge's shift.", "The defect's levels aren't settled, since at a charge of −4 a run didn't finish or didn't settle, and at a charge of −2 the whole cell rearranged. Started from the same rearrangement, the perfect supercell gains nothing that matters in PBEsol, so the rearrangement is the defect's own, and reaches too far for this cell.", "The study goes on without counting those runs of the defect, so none of the numbers below is settled. The states that are counted give no level in the gap.", "At a charge of 0, it has 3 O at 1.76 Å, where B had 3 O at 1.39 Å, and lies 0.9 Å off the site.", "Formation energy, not settled: 0.97 eV with the Fermi level in mid-gap (0.97 eV at the valence-band top and 0.97 eV at the conduction-band bottom), under the conditions of growth that favour the defect most, with chemical potentials, counted from the elements at 0 K, of −0.52 eV for As and −3.04 eV for B, in equilibrium with solid Ba₃(BO₃)₂ from our own calculations and solid Ba₃As₂O (structure by analogy). Under the conditions that favour it least, it costs 5.22 eV more.", "At a charge of −2 and −4 at least one starting structure didn't settle, or rearranged the whole cell, and is left out.", "These further numbers aren't settled. Another state at a charge of −2 isn't counted, since the whole cell rearranged. If it is counted, then by r²SCAN's own states, at +2, +1, 0, −1, −2, −3 and −4, (0/−2) lies 0.45 eV below the conduction-band bottom."]}, "run_times": {"this_property": ["Our DFT code, r²SCAN single point (16 atoms, 32 k-points): 8 s on 4 vCPUs (AMD EPYC).", "Our DFT code, HSE06 single point with band energies (16 atoms, 32 k-points, bands at 1 k-point): 52 s on 16 vCPUs (AMD EPYC).", "Our DFT code, r²SCAN single point with band energies (16 atoms, 81 k-points, bands at 4 k-points): 14 s on 4 vCPUs (AMD EPYC).", "Our DFT code, r²SCAN DFPT Γ-point phonons, permittivity and Born charges with their ground state (16 atoms, 50 k-points, further k-points of its own for the field's response): 59 s on 16 vCPUs (AMD EPYC).", "pydefect, finite-size charge corrections, 26 runs: 2 to 3 s each on 4 vCPUs, summing to 57 s.", "Its runs, timed or not, include those on the perfect crystal, and any on an element, but not those behind its hull of competing phases."]}}